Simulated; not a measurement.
{"formula": "MoGe2", "space_group": "P6_222", "property": "optical response and colour of a metal", "method": {"name": "r²SCAN", "program": "dft", "known_error": "In our tests on 21 metals, its reflectance near 633 nm missed the measured one by 4 percentage points in the median, but by 19 to 28 in copper, TiN and AuAl₂, and in an earlier test by 38 in VN."}, "notes": ["The spectrum is that of independent particles, without local fields or spin–orbit coupling. The free electrons' damping isn't calculated, but taken as 0.1 eV. The transitions between bands are smeared by 0.1 eV, and their lifetimes, which would smooth peaks and dips, are left out.", "A reflectance is a flat surface's at normal incidence, and the colour is that of its mirror reflection in daylight. They and ε are means over polarisations. The film is free-standing and has that mean ε, and the sunlight is AM1.5G. The sphere is far smaller than the wavelength, and a value for a range is a mean over photon energy."], "caution": "Some of these results are doubtful; see the notes after them.", "values": {"unscreened_plasma_energy_of_free_electrons_eV": null, "polarisation_of_plasmon_and_onset": "none, as they are those of the mean ε", "lowest_plasmon_eV": null, "interband_onset_eV": 0.39, "reflectance_percent": {"450 nm": 53, "550 nm": 57, "633 nm": 54, "650 nm": 54}, "permittivity_at_633_nm": {"ε1": 18, "ε2": 28}, "interband_ε2": {"0.5 eV": 5.2, "0.75 eV": 11, "1 eV": 19, "1.25 eV": 31, "1.5 eV": 36, "2 eV": 27, "3 eV": 22, "5 eV": 18}, "colour_CIELAB": {"L*": 80, "a*": -2, "b*": 3, "C*": 4}, "sunlight_absorbed_by_an_opaque_piece_percent": 44, "daylight_through_a_10_nm_film_percent": 13, "width_of_hyperbolic_range_eV": 0.0, "absorption_of_a_small_sphere_in_water_um2_per_um3": {"400 to 700 nm": 7.1, "700 to 1350 nm": 2.0}, "mean_interband_ε2_from_800_to_2500_nm": 21}, "structure": {"cell": {"a": 4.805, "c": 6.767}, "sites": [["Mo", "3c", 0.5, 0, 0], ["Ge", "6i", 0.1665, 0.333, 0]], "relaxed_in": "r²SCAN", "starting_structure": "a calculated one from the Alexandria database"}, "ground_state": {"method": "r²SCAN", "program": "dft", "energy_above_hull_meV_per_atom": 93, "magnetic_order": "none"}, "notes_on_the_results": {"notes": ["In this method it is a semimetal, whose few free carriers depend on how the Fermi level is smeared. Their plasma energy comes out about 0.7 eV (0.7 across c and 0.6 along c), which is too rough to count as a value, and the plasmon gets none either.", "Up to 8 eV, the mean ε₂ of the transitions between bands has local peaks of 37 at 1.5 eV and 26 at 4.0 eV. It first reaches 1 at 0.39 eV.", "At 633 nm, by axis, ε is 17 + 36i across c and 21 + 13i along c. Depending on the polarisation, it reflects 59% across c and 46% along c, a contrast of 13 points.", "The absorption of a small sphere of it in water has no strong, clear peak between 0.5 and 5 eV, but rises to 30 μm² per μm³ by 5 eV. The sphere's plasmon needs ε₁ near −3.5 and a small ε₂.", "From 4.99 eV to 5.50 eV, ε₁ is negative for one polarisation and positive for another, and that is the widest of several such stretches. But to count as hyperbolic it has to be larger in size than ε₂ in both, and no such range is 0.05 eV wide. Within that stretch it comes nearest at 5.16 eV, where ε is 2.1 + 16i across c and −7.0 + 23i along c.", "The remaining notes are on the crystal's structure and ground state.", "The crystal lies 93 meV per atom above another structure of this formula, a measured one (COD 1528384) in space group Pnma.", "The ground state's bands, in r²SCAN, touch or overlap only slightly, and that functional can close a real gap."]}, "run_times": {"this_property": ["r²SCAN single point with independent-particle optics (9 atoms, 567 k-points, 120 bands, k·p interpolation between the k-points): 62 s on 4 vCPUs (AMD EPYC)."]}}